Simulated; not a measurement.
{"formula": "RhSbO4", "space_group": "I4_1md", "property": "band gap under pressure", "method": {"name": "r²SCAN, from cells of slightly less and more volume with the shape and atoms relaxed, at 0 K", "program": "dft", "known_error": "In our tests of r²SCAN on nine mostly stiff crystals without moments, the gap's dE/d ln V was on average 1.0 eV from the measured one and its dE/dP 7 meV per GPa, though a soft crystal's error per GPa can be many times that."}, "notes": ["The slopes leave out spin–orbit coupling, which can change them."], "caution": "Some of these results are doubtful; see the notes after them.", "structure": {"cell": {"a": 6.553, "c": 6.245}, "sites": [["Rh", "4a", 0, 0, 0], ["Sb", "4a", 0, 0, 0.4926], ["O", "8b", 0, 0.192, 0.7406], ["O", "8b", 0, 0.1924, 0.2511]], "relaxed_in": "r²SCAN", "starting_structure": "a calculated one from the Materials Project"}, "values": {"gap_slope_with_pressure_meV_per_GPa": 21.2, "gap_slope_with_log_volume_eV": -4.74, "least_direct_gap_slope_with_log_volume_eV": -4.86, "hydrostatic_bulk_modulus_GPa": 224}, "ground_state": {"method": "r²SCAN", "program": "dft", "energy_above_hull_meV_per_atom": 0, "band_gap_eV": 0.74, "band_gap_with_spin_orbit_eV": 0.74, "magnetic_order": "none"}, "notes_on_the_results": {"notes": ["With 2% less and more volume (steps of 0.02 in ln V), and the shape and atoms relaxed, the pressure changes by +4.71 and −4.25 GPa, which is a bulk modulus of 224 GPa. Each 1% of volume changes a by 0.40% and c by 0.20%.", "The r²SCAN gap changes by +100 meV when squeezed and by −90 meV when stretched, so dE/d ln V is −4.74 eV and dE/dP is 21.2 meV per GPa.", "The least direct gap changes by +102 meV when squeezed and by −92 meV when stretched, so its dE/d ln V is −4.86 eV and its dE/dP is 21.7 meV per GPa.", "Its elastic constants didn't settle whether the structure is mechanically stable, and these results are for it with its symmetry kept.", "The remaining notes are on the crystal's structure and ground state.", "An estimate puts this formula's other structure higher. It rests on a stored DFT result in the DFT code's r²SCAN+D4, shifted by a fit to the scale of the DFT code's r²SCAN. Only the shift depends on a structure that a learned potential relaxed.", "In our tests on compounds of Rh, Ir, Pd, Pt or Au with oxygen or a halogen, so narrow a gap in r²SCAN was typically 45 to 65% narrower than HSE06's, which may itself be too wide."]}, "run_times": {"this_property": ["r²SCAN relaxation in a fixed cell, 5 runs (12 atoms, 256 k-points): from 9 s (1 step) to 12 s (5 steps) on 16 vCPUs (AMD EPYC), summing to 51 s.", "r²SCAN single point with band energies, 3 runs (12 atoms, 192 k-points): from 16 s to 17 s (both of those: bands at 39 k-points) on 4 vCPUs (AMD EPYC), summing to 49 s.", "Together these used 17 vCPU-minutes."]}}